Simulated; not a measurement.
{"property": "formation energy and charge levels of a defect in a 2D semiconductor or insulator", "host": "monolayer WS₂ (2H)", "formula": "WS2", "defect": "Ni on a site of S", "symbol": "Ni_S", "series": ["Atoms on a site of S, in monolayer WS₂, with what is put in changing", "Monolayers with Ni on the site of an anion, with the host changing"], "method": "Plane-wave PAW DFT in our DFT code, on a free-standing monolayer that repeats only in its plane, with no symmetry and no vibrations. r²SCAN+rVV10 made 64 rough relaxations in a cell of 48 sites at one k-point, from different sites, remade bonds, random moves and net spins, and from the lowest neutral shapes among 120 relaxations in the learned potential PET-MAD and in another. r²SCAN+rVV10 relaxed the lowest few at each charge in the main cell of 108 sites at Γ, and HSE06, which has no dispersion here, relaxed the lowest few of those, and each charge's shape at the next. r²SCAN+rVV10 also tried HSE06's lowest. rev-vdW-DF2 relaxed only r²SCAN+rVV10's lowest, or failing that HSE06's. Each of these three functionals has its own lattice, which is held. Forces were brought under 0.025 eV/Å. The charges from −2 to +2 were tried. The screened hybrid is a single point on HSE06's structure. It is r²SCAN with a share of exact exchange that follows the sheet's calculated screening, from 7% at short range to 100% at long range. Spin–orbit coupling is only in the values that name it, which are single points with any moment along the normal. Each listed charge's lowest state in the main cell was tested by our DFT code's search for lower electronic states. A charged cell is corrected to a lone defect by our own form of the dielectric-slab correction (after Komsa and others, Phys. Rev. X 4, 031044), with r²SCAN+rVV10's static polarisabilities and the far atoms' potentials. VASP 6.6.1 repeated r²SCAN+rVV10's structures as single points.", "lab_check_and_known_error": "This kind missed its lab check for levels, sites and ionisation energies, and passed it for the type of doping. The levels were measured by tunnelling in Mo and W dichalcogenides on substrates, while these sheets are free, and are themselves uncertain by 0.1 to 0.35 eV. With spin–orbit shifts added, HSE06's one-electron levels missed 21 measured depths by 0.30 eV on average (14% of the gap, against a mark of 10%), mostly by being shallower, and ordered 87% of clearly different pairs rightly. Its charge transition levels missed 12 by 0.29 eV (15%), the screened hybrid's by 0.27 (14%), and both ordered only 55% rightly. HSE06 had the measured type of doping in 24 of 26 cases, and the site, shape or spin in 10 of 14, some of them measured on thicker crystals, and two hosts' ionisation energies missed by 3% on average. Before doubtful measurements were set aside those were 25 of 29, 10 of 15 and, for three hosts, 6%. No formation energy was checked against a measurement. In r²SCAN+rVV10, and mostly in Mo and W dichalcogenides, a cell about twice as large moved formation energies and levels by 0.02 eV on average (under 1% of the mean energy or gap), though a shallow carrier's can move by 0.2. In that functional VASP repeated 49 formation energies to 0.02 eV on average (0.7% of their mean size), and 99 levels to under 0.01 eV (0.3% of the gap). In 59 cases from across this kind, a search with three times the starts found an HSE06 state that was over 0.1 eV lower (4% of a typical gap) at 10 of 195 charges, by up to 0.85 eV, though at none in a Mo or W dichalcogenide.", "definitions": "A defect counts as named while its guests stay near their sites and no other atom leaves its own by most of a bond. Other defects of the same atoms, such as swaps, weren't searched in full. Charge transition levels are thermodynamic, between the lowest shapes and spins found at each charge, and include the weakly screened energy of charging a sheet in vacuum. Of the band gaps, only the screened hybrid's and G₀W₀'s have that energy too, so a level just beyond another method's edge (a negative depth) can be inside a free sheet's gap. The screened hybrid's depths can be a few tenths of an eV too large, as its gap is mostly wider than G₀W₀'s and lacks spin–orbit coupling. A substrate or a dielectric would narrow the gap, and make donors and acceptors shallower. A carrier spreads over the cell if its mean weight on the outer half of the atoms is over 60% of that on all. A charge that is only such a carrier isn't counted, and a method that doesn't hold a charge has no value for its levels. A defect that is positive at mid-gap acts as a donor, and one that is negative as an acceptor, while a neutral one may still be a deep trap. There two charges are given where a level lies within 0.1 eV, and a neutral defect's spread carrier counts as given up. The screening length is 2π times the in-plane polarisability. One-electron levels are Kohn–Sham eigenvalues above that method's valence band, aligned by the far atoms with no charge correction. They're among the ten bands on either side of the last filled one, less those that spread over the cell. Without spin or spin–orbit coupling each holds two electrons. HSE06's solid reservoirs have r²SCAN+rVV10's cells, which are scaled to its own minimum unless they hold layers, chains or molecules. In a limit that is rich in one of the host's elements, the monolayer sets the other's, and no further compound is considered. A method in which the monolayer is unstable against its elements has no such limits. Heights count from the bent sheet, and nearest atoms are in Å from the defect's middle, with z along the normal. Moments are Hirshfeld's. A small v is a vacancy.", "notes": ["The functionals differ over magnetic metals, and HSE06 suits them least, so formation energies from metallic Ni are less sure, though the levels don't rest on that. In HSE06, r²SCAN+rVV10 and rev-vdW-DF2 that metal has 0.9, 0.7 and 0.6 μB, and a cohesion of 3.4, 4.8 and 4.9 eV an atom.", "At the charge +2, HSE06 didn't hold a further hole at the defect.", "In HSE06 the level to the charge -2 lies well inside the conduction band, and isn't listed."], "host_values": {"lattice_constants_Å": {"HSE06": [3.159], "r²SCAN+rVV10": [3.17], "rev-vdW-DF2": [3.173]}, "bonds_in_HSE06_Å": {"W–S": [2.4]}, "band_gap_eV": {"HSE06": 2.36, "screened hybrid": 2.93, "r²SCAN+rVV10": 1.97, "rev-vdW-DF2": 1.86, "r²SCAN+rVV10 with spin–orbit coupling": 1.71, "G₀W₀ from r²SCAN, on HSE06's structure": 2.7}, "valence_band_from_the_vacuum_eV": {"HSE06": -6.11, "screened hybrid": -6.43, "r²SCAN+rVV10": -5.95, "rev-vdW-DF2": -5.93, "r²SCAN+rVV10 with spin–orbit coupling": -5.72}, "static_screening_length_in_r²SCAN+rVV10_Å": 37.7, "formation_energy_eV_per_formula_unit": {"HSE06": -2.74, "r²SCAN+rVV10": -2.55, "rev-vdW-DF2": -2.49}}, "formation_energy_when_neutral_eV": {"from fcc Ni and α-S": {"HSE06": 3.41, "r²SCAN+rVV10": 3.7, "rev-vdW-DF2": 3.39, "r²SCAN+rVV10 in VASP": 3.72}, "on the two limits": "They are lower bounds, since a guest's own compounds with the host's elements may form first, which can raise them by several eV.", "W-rich, with Ni from fcc Ni": {"HSE06": 2.04, "r²SCAN+rVV10": 2.43, "rev-vdW-DF2": 2.14}, "S-rich, with Ni from fcc Ni": {"HSE06": 3.41, "r²SCAN+rVV10": 3.7, "rev-vdW-DF2": 3.39}}, "charge_with_the_Fermi_level_at_mid_gap": {"HSE06": "0", "screened hybrid": "0", "r²SCAN+rVV10": "0", "rev-vdW-DF2": "0"}, "charges_stable_within_the_gap": {"HSE06": [1, 0, -1], "screened hybrid": [1, 0, -1]}, "charge_transition_levels": [{"transition": "(+1/0)", "from_the_vacuum_eV": {"HSE06": -5.72, "screened hybrid": -6.13, "r²SCAN+rVV10": -6.24, "r²SCAN+rVV10 in VASP": -6.24}, "above_the_valence_band_eV": {"HSE06": 0.39, "screened hybrid": 0.3, "r²SCAN+rVV10": -0.28}, "below_the_conduction_band_eV": {"HSE06": 1.97, "screened hybrid": 2.63, "r²SCAN+rVV10": 2.26}}, {"transition": "(0/-1)", "from_the_vacuum_eV": {"HSE06": -4.04, "screened hybrid": -3.99, "r²SCAN+rVV10": -4.01, "rev-vdW-DF2": -4.05, "r²SCAN+rVV10 with spin–orbit coupling": -4.01}, "above_the_valence_band_eV": {"HSE06": 2.08, "screened hybrid": 2.44, "r²SCAN+rVV10": 1.94, "rev-vdW-DF2": 1.88, "r²SCAN+rVV10 with spin–orbit coupling": 1.71}, "below_the_conduction_band_eV": {"HSE06": 0.28, "screened hybrid": 0.49, "r²SCAN+rVV10": 0.03, "rev-vdW-DF2": -0.02, "r²SCAN+rVV10 with spin–orbit coupling": 0.0}}], "agreement_of_the_methods": "HSE06, r²SCAN+rVV10 and rev-vdW-DF2 agree on the sign of the formation energy from the elements, and span 0.31 eV, or 8% of the largest. HSE06, screened hybrid, r²SCAN+rVV10 and rev-vdW-DF2 agree on its charge at mid-gap. From the vacuum, the 3 functionals' (+1/0) levels span 0.52 eV, or 22% of HSE06's gap. From the vacuum, the 4 functionals' (0/-1) levels span 0.06 eV, or 3% of HSE06's gap.", "states": [{"charge": 1, "method": "HSE06", "net_spin_μB": 1, "structure": "One Ni lies 0.36 Å outwards from a site of S, with 3 W at 2.63 and 2.67 (×2) Å.", "largest_moments_μB": ["Ni 1.04"], "Bader_charges_e": ["Ni +0.23"], "one_electron_levels_in_the_gap_eV": {"HSE06": ["1.47: up, empty, 59% on W, 29% on S, 12% on Ni", "1.51: up, empty, 59% on W, 29% on S, 12% on Ni", "1.52: down, empty, 58% on W, 28% on S, 14% on Ni", "1.57: down, empty, 56% on W, 28% on S, 16% on Ni", "2.18: down, empty, 64% on Ni, 24% on W, 13% on S"]}, "charge_correction_eV": 0.84, "nearest_atoms": ["Ni 0.00 0.00 1.86", "W -1.58 0.89 -0.10", "W -0.03 -1.80 -0.10", "W 1.51 0.88 -0.11", "S 3.05 -0.02 1.51", "S 1.50 2.66 1.50", "S -3.12 -0.01 1.51", "S -1.58 -2.68 1.51", "S -1.58 2.67 1.51", "S 1.52 -2.69 1.51", "S -0.04 -0.01 -1.68"]}, {"charge": 0, "method": "HSE06", "net_spin_μB": 0, "structure": "One Ni lies 0.14 Å outwards from a site of S, with 3 W at 2.50 Å.", "Bader_charges_e": ["Ni -0.02"], "one_electron_levels_in_the_gap_eV": {"HSE06": ["2.08 (×2): empty, 53% on W, 26% on S, 21% on Ni"], "r²SCAN+rVV10 with spin–orbit coupling": ["1.32 (×2): empty", "1.42 (×2): empty"]}, "nearest_atoms": ["Ni 0.00 0.00 1.64", "W 0.00 -1.80 -0.10", "W -1.56 0.90 -0.10", "W 1.55 0.90 -0.10", "S 3.09 0.00 1.51", "S -1.54 2.68 1.51", "S 1.55 -2.67 1.51", "S 1.54 2.68 1.51", "S -3.09 0.00 1.51", "S -1.55 -2.67 1.51", "S 0.00 0.00 -1.66"], "next_states_found": [{"higher_by_eV": {"HSE06": 0.42}, "net_spin_μB": 2, "structure": "One Ni lies 0.29 Å outwards and 0.06 Å sideways from a site of S, with 3 W at 2.61 and 2.63 (×2) Å."}]}, {"charge": -1, "method": "HSE06", "net_spin_μB": 1, "structure": "One Ni lies 0.13 Å outwards and 0.05 Å sideways from a site of S, with 3 W at 2.48 and 2.53 (×2) Å.", "largest_moments_μB": ["Ni 0.80", "W 0.09", "W -0.09", "W 0.09"], "Bader_charges_e": ["Ni +0.02"], "one_electron_levels_in_the_gap_eV": {"HSE06": ["0.01: up, filled, 57% on W, 41% on S", "1.44: up, filled, 58% on W, 29% on S, 14% on Ni", "2.26: up, empty, 64% on W, 25% on S, 11% on Ni", "0.04: down, filled, 57% on W, 38% on S, 5% on Ni", "0.21: down, filled, 62% on W, 29% on S, 9% on Ni", "0.32: down, filled, 49% on W, 29% on Ni, 22% on S"], "r²SCAN+rVV10 with spin–orbit coupling": ["0.02: filled", "0.08: filled", "0.13: filled", "0.20: filled", "0.27: filled", "0.35: filled", "1.29: filled", "1.62: empty", "1.69: empty"]}, "charge_correction_eV": 0.75, "nearest_atoms": ["Ni 0.00 0.00 1.63", "W 0.01 -1.82 -0.06", "W 1.63 0.83 -0.12", "W -1.63 0.83 -0.12", "S 1.56 2.61 1.49", "S -1.56 2.61 1.49", "S -1.56 -2.70 1.51", "S 1.57 -2.70 1.52", "S -3.13 -0.05 1.51", "S 3.13 -0.06 1.51", "S 0.00 -0.03 -1.64"]}], "run_times": ["r²SCAN+rVV10 single point in our DFT code (48 atoms): 13 s on 4 vCPUs (AMD EPYC).", "r²SCAN+rVV10 rough relaxations of the search, up to eight in turn, in our DFT code, 15 runs (48 atoms): 58 to 1,499 s each on 4 vCPUs (AMD EPYC).", "relaxations with a learned potential, and not DFT (48 atoms): 5 s on one shared H100.", "relaxations with the learned potential PET-MAD, and not DFT (48 atoms): 85 s on 16 vCPUs (AMD EPYC).", "r²SCAN+rVV10 single point in our DFT code, 6 runs (108 atoms): 21 to 100 s each on 16 vCPUs (AMD EPYC).", "r²SCAN+rVV10 relaxation in our DFT code, 9 runs (108 atoms): 52 to 272 s each on 16 vCPUs (AMD EPYC).", "HSE06 single point in our DFT code (108 atoms): 15 s on one H200.", "HSE06 relaxation in our DFT code, 7 runs (108 atoms): 12 to 41 s each on one H200.", "HSE06 search for a lower electronic state in our DFT code, 4 runs (108 atoms): 38 to 90 s each on one H200.", "r²SCAN+rVV10 search for a lower electronic state in our DFT code, 5 runs (108 atoms): 214 to 1,526 s each on 16 vCPUs (AMD EPYC, Intel Xeon).", "screened hybrid single point in our DFT code (108 atoms): 20 s on one H200.", "screened hybrid single point with a search for a lower electronic state in our DFT code, 4 runs (108 atoms): 39 to 175 s each on one H200.", "rev-vdW-DF2 single point in our DFT code (108 atoms): 19 s on 16 vCPUs (AMD EPYC).", "rev-vdW-DF2 relaxation with a search for a lower electronic state in our DFT code, 4 runs (108 atoms): 64 to 175 s each on 16 vCPUs (AMD EPYC).", "r²SCAN+rVV10 spin–orbit single point in our DFT code (108 atoms): 9 s on one H200.", "r²SCAN+rVV10 spin–orbit single point with a search for a lower electronic state in our DFT code, 4 runs (108 atoms): 14 to 28 s each on one H200."]}